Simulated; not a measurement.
{"material": "amorphous SiO₂/largely crystalline HfO₂ with an oxide layer of 75% Ti and 25% Pr", "family": "dipole layers between amorphous silica and largely crystalline hafnia", "design": {"dopant": "Ti", "codopant": "Pr", "share": 25}, "added_cations_1e14_per_cm2": {"Pr": 1.81, "Ti": 5.44}, "method": "Learned potentials made this structure. NEP89 quenched the two films, and PET-MAD relaxed them, and then, with every mass set to 25 u, melted the middle of the stack at 5000 K, held it at 3200 K for 4.5 ps, cooled it to 1400 K in 9 ps and then to 100 K, and relaxed it. r²SCAN in our DFT code at 500 eV (PAW, Γ point, dipole correction) then relaxed it for up to 12 steps, towards 0.12 eV/Å. Atoms tagged 0 stayed where the potentials put them, and those tagged 2 moved as one body. The undoped stacks' and crystalline oxides' values were calculated beforehand in our DFT code, with the same PAW files. A threshold shift is the vacuum step of a blank, which is the same stack with a layer of HfO₂, less this stack's. The learned potential is poor for open 4f shells, so it melted La in place of Pr, and only the DFT relaxation tells the two apart. There Pr is trivalent, with its 4f electrons held in the core, so their levels are left out of the gap.", "check_against_measurements": "This method missed its check: for six elements, differences between mean shifts were 0.32 V off, where 0.25 was allowed and predicting no change gives 0.44. That supports a large change's direction, and not its size. The other quantities are unchecked. No measured shift was compared for Pr. Measured with Ti alone, in other stacks: about +0.25 V for 1 nm of its oxide (Maeng et al., Applied Physics Letters 96, 082905, 2010).", "limits": "There is no silicon channel, gate metal or fixed charge, and the layer was put at the interface by hand. The potentials have no explicit long-range electrostatics. PET-MAD's energies favour large dipoles more than r²SCAN's do, so it probably exaggerates differences between layers. The slab's free faces can set its gap. The melt's height is fixed by an assumed volume for each oxide, which the added thickness mostly repeats.", "note": "This is one small glass. Its step scatters from glass to glass by 0.6 to 1.2 V, depending on the layer, so only the mean of many is a prediction. A state's shares are as our DFT code divides it among the atoms, and another division would give other shares.", "caution": "Some of these results are doubtful; see the notes after them.", "zero_of_the_shifts": "The blank only adds HfO₂ to HfO₂, which should shift nothing, yet its vacuum step lies 0.26 ± 0.05 V from that of the stack with no layer, for an unknown cause. So the zero of these shifts is unsure by about that much, and those from the blank were mostly more negative than the measured ones. This layer's mean shift is negative from the blank and positive from the stack with no layer, so the calculation doesn't show which way it moves a threshold.", "threshold_shift_of_all_cells_V": {"mean": -0.144, "standard_error": 0.068, "cells": 127, "mean_from_the_stack_with_no_layer": 0.122}, "r2SCAN": {"vacuum_step_hafnia_less_silica_eV": -1.933, "slab_gap_eV": 3.368, "highest_filled_state_shares": {"O": 0.96, "Si": 0.0, "Hf": 0.04, "Ti": 0.0, "Pr": 0.0}, "lowest_empty_state_shares": {"O": 0.2, "Si": 0.0, "Hf": 0.02, "Ti": 0.78, "Pr": 0.01}, "threshold_shift_V": 0.703, "largest_force_left_eV_per_angstrom": 0.174, "dopants": {"Pr": {"effective_coordination_number": 5.67, "oxygen_bond_angstrom": 2.427, "share_of_its_oxygens_on_Si": 0.09, "share_of_its_oxygens_on_Hf": 0.73}, "Ti": {"effective_coordination_number": 4.41, "oxygen_bond_angstrom": 1.873, "share_of_its_oxygens_on_Si": 0.17, "share_of_its_oxygens_on_Hf": 0.67}}, "Si_O_Si_bridges": 42, "oxygens_on_one_Si": 12, "O_O_bonds": 0}, "structure_from_the_learned_potentials": {"cell_angstrom": [10.5, 10.5, 29.0], "elements": "O Si O O Si Si O O O O O Si O Si O Si O O Si O O O O Si Si O Si O Si O Si O O O Si Si O O Si O O O Si O Si O Si Si Si O O O Si Si O O O Si O O O O O O O Si O O O O O O O O O Hf Hf O O O O O O O O Hf O O O O O O O Hf O O O O O O Hf Hf O O O O Hf O Hf Hf O O O Hf Hf O O O O Hf O O O Hf O Hf O O O Hf Hf Hf O Hf O Hf O Hf Hf Hf Hf O O Hf O O O O Ti Ti O Ti Ti O Ti O O Pr O O O Pr O O O O Ti", "tags": "10000011001001100010110110111100101010111001000100110000111000100000101021221112222212211222121221111221111112211112122111212222222222111122111111111111111111111111111", "positions_angstrom": [[8.328, 9.405, 9.691], [5.124, 1.172, 6.298], [5.323, 3.706, 8.636], [8.865, 1.651, 6.001], [7.66, 2.62, 6.52], [10.136, 1.412, 6.971], [8.265, 0.45, 12.467], [3.657, 0.474, 10.435], [8.237, 4.099, 6.267], [4.528, 6.225, 8.642], [10.144, 9.254, 12.041], [8.641, 9.618, 8.128], [7.549, 8.554, 5.276], [7.696, 1.668, 15.897], [2.701, 2.547, 12.054], [0.167, 6.698, 8.662], [8.772, 8.165, 7.426], [3.753, 8.69, 9.103], [2.835, 9.961, 9.492], [9.89, 0.076, 7.849], [9.406, 4.217, 10.198], [4.931, 0.882, 12.708], [0.75, 8.021, 7.866], [8.7, 9.401, 12.759], [0.661, 8.33, 11.183], [2.434, 0.303, 8.162], [7.084, 8.794, 10.553], [7.704, 8.366, 11.982], [2.304, 3.678, 10.993], [3.423, 4.325, 10.061], [5.025, 7.752, 8.686], [9.002, 6.321, 5.457], [5.954, 1.859, 10.388], [10.246, 2.674, 7.999], [9.265, 1.675, 12.101], [6.013, 2.256, 8.833], [0.08, 1.62, 13.042], [3.163, 4.462, 7.238], [10.187, 2.891, 9.629], [1.799, 4.912, 11.904], [5.939, 9.847, 10.846], [3.552, 1.296, 5.918], [1.809, 5.321, 6.936], [1.425, 7.558, 12.392], [9.44, 5.14, 6.486], [1.423, 5.681, 8.489], [2.34, 0.419, 6.552], [8.77, 4.558, 11.678], [8.935, 7.883, 5.817], [7.305, 10.165, 7.403], [1.59, 9.358, 10.339], [8.562, 3.112, 12.42], [4.047, 4.688, 8.63], [1.264, 8.144, 6.316], [5.156, 1.198, 7.936], [0.493, 4.634, 6.216], [6.292, 7.676, 9.708], [5.108, 0.666, 11.128], [9.589, 1.643, 10.491], [9.471, 5.82, 7.963], [0.996, 1.225, 6.146], [10.416, 8.448, 5.413], [7.306, 5.232, 11.599], [2.024, 6.709, 6.07], [6.22, 2.295, 5.808], [6.49, 9.203, 6.355], [7.465, 2.416, 8.124], [5.609, 8.139, 7.21], [10.437, 7.249, 10.167], [2.268, 9.375, 6.029], [1.235, 3.04, 9.997], [5.518, 10.246, 5.62], [4.359, 4.976, 23.674], [0.776, 6.613, 18.075], [6.843, 10.225, 21.906], [8.318, 3.226, 23.293], [7.86, 3.796, 18.906], [8.875, 7.632, 17.915], [3.894, 3.183, 15.463], [1.593, 3.222, 21.908], [4.361, 8.474, 23.671], [6.84, 3.226, 21.911], [9.566, 3.234, 21.706], [4.361, 1.475, 23.671], [0.297, 1.491, 20.057], [5.728, 4.976, 22.201], [4.318, 10.227, 21.714], [5.882, 4.375, 19.845], [4.852, 3.956, 12.918], [1.593, 6.722, 21.91], [1.919, 1.47, 23.721], [9.613, 1.478, 23.66], [5.286, 6.872, 13.406], [0.48, 4.973, 22.193], [0.04, 8.541, 19.957], [7.173, 8.477, 23.722], [1.918, 4.97, 23.723], [8.065, 5.805, 19.438], [8.694, 9.129, 14.33], [5.332, 1.464, 20.079], [1.043, 8.568, 17.918], [0.483, 8.471, 22.19], [4.315, 6.728, 21.715], [9.706, 3.73, 18.254], [10.052, 10.097, 17.818], [0.891, 4.245, 14.543], [0.536, 2.356, 14.814], [1.437, 2.646, 16.963], [5.769, 3.835, 16.072], [0.483, 1.472, 22.19], [7.174, 1.474, 23.721], [9.218, 1.86, 15.499], [7.594, 9.757, 19.188], [9.374, 0.029, 19.635], [6.597, 0.781, 18.512], [1.919, 8.474, 23.721], [0.426, 4.932, 20.141], [6.842, 6.725, 21.911], [1.596, 10.223, 21.904], [4.273, 3.306, 19.511], [4.753, 2.54, 17.643], [1.904, 6.558, 14.616], [9.612, 4.978, 23.667], [0.931, 3.188, 19.075], [9.613, 8.474, 23.662], [8.319, 6.724, 23.294], [4.313, 3.231, 21.716], [9.566, 6.726, 21.705], [7.171, 4.975, 23.724], [3.064, 3.221, 23.3], [8.32, 10.224, 23.291], [5.73, 1.475, 22.199], [9.569, 10.226, 21.705], [3.066, 10.222, 23.297], [2.642, 9.035, 19.083], [3.905, 2.326, 13.534], [7.268, 7.481, 16.087], [9.896, 6.578, 19.553], [3.065, 6.721, 23.3], [5.731, 8.476, 22.199], [3.573, 0.082, 19.783], [7.46, 0.158, 16.538], [4.626, 5.674, 16.084], [8.828, 8.998, 16.306], [6.948, 4.98, 17.38], [8.07, 1.759, 19.542], [0.333, 8.693, 15.932], [6.509, 2.248, 14.966], [0.952, 5.742, 13.185], [3.085, 1.799, 16.678], [2.678, 7.828, 16.832], [5.662, 6.912, 15.19], [7.154, 6.756, 17.901], [9.726, 5.517, 12.592], [6.038, 5.259, 12.921], [6.656, 5.108, 14.638], [3.172, 0.024, 16.804], [2.261, 5.349, 16.519], [2.7, 4.306, 18.811], [4.988, 10.025, 18.511], [2.356, 1.407, 14.765], [2.218, 8.73, 14.556], [4.746, 8.544, 15.571], [5.496, 7.506, 18.09], [7.263, 2.542, 17.276], [2.738, 1.749, 19.211], [4.234, 8.687, 17.327]]}, "structure_after_r2SCAN": {"cell_angstrom": [10.5, 10.5, 29.0], "elements": "O Si O O Si Si O O O O O Si O Si O Si O O Si O O O O Si Si O Si O Si O Si O O O Si Si O O Si O O O Si O Si O Si Si Si O O O Si Si O O O Si O O O O O O O Si O O O O O O O O O Hf Hf O O O O O O O O Hf O O O O O O O Hf O O O O O O Hf Hf O O O O Hf O Hf Hf O O O Hf Hf O O O O Hf O O O Hf O Hf O O O Hf Hf Hf O Hf O Hf O Hf Hf Hf Hf O O Hf O O O O Ti Ti O Ti Ti O Ti O O Pr O O O Pr O O O O Ti", "tags": "10000011001001100010110110111100101010111001000100110000111000100000101021221112222212211222121221111221111112211112122111212222222222111122111111111111111111111111111", "positions_angstrom": [[8.322, 9.409, 9.688], [5.124, 1.172, 6.298], [5.323, 3.706, 8.636], [8.865, 1.651, 6.001], [7.66, 2.62, 6.52], [10.136, 1.412, 6.971], [8.26, 0.503, 12.485], [3.654, 0.488, 10.44], [8.237, 4.099, 6.267], [4.528, 6.225, 8.642], [10.114, 9.315, 11.946], [8.641, 9.618, 8.128], [7.549, 8.554, 5.276], [7.67, 1.767, 15.64], [2.758, 2.637, 12.13], [0.167, 6.698, 8.662], [8.772, 8.165, 7.426], [3.753, 8.69, 9.103], [2.845, 9.97, 9.485], [9.89, 0.076, 7.849], [9.526, 4.244, 10.21], [4.942, 0.889, 12.699], [0.75, 8.021, 7.866], [8.703, 9.442, 12.716], [0.646, 8.371, 11.147], [2.434, 0.303, 8.162], [7.078, 8.798, 10.541], [7.688, 8.397, 11.981], [2.303, 3.658, 10.977], [3.418, 4.31, 10.05], [5.025, 7.752, 8.686], [9.002, 6.321, 5.457], [5.961, 1.863, 10.388], [10.246, 2.674, 7.999], [9.272, 1.705, 12.07], [6.013, 2.256, 8.833], [0.133, 1.624, 12.955], [3.163, 4.462, 7.238], [10.222, 2.877, 9.626], [1.69, 4.924, 11.765], [5.928, 9.851, 10.824], [3.552, 1.296, 5.918], [1.809, 5.321, 6.936], [1.41, 7.623, 12.368], [9.44, 5.14, 6.486], [1.423, 5.681, 8.489], [2.34, 0.419, 6.552], [8.828, 4.604, 11.658], [8.935, 7.883, 5.817], [7.305, 10.165, 7.403], [1.589, 9.382, 10.313], [8.613, 3.159, 12.401], [4.047, 4.688, 8.63], [1.264, 8.144, 6.316], [5.156, 1.198, 7.936], [0.493, 4.634, 6.216], [6.286, 7.672, 9.714], [5.112, 0.671, 11.119], [9.543, 1.654, 10.458], [9.471, 5.82, 7.963], [0.996, 1.225, 6.146], [10.416, 8.448, 5.413], [7.363, 5.272, 11.502], [2.024, 6.709, 6.07], [6.22, 2.295, 5.808], [6.49, 9.203, 6.355], [7.465, 2.416, 8.124], [5.609, 8.139, 7.21], [10.433, 7.262, 10.16], [2.268, 9.375, 6.029], [1.278, 2.904, 10.013], [5.518, 10.246, 5.62], [4.383, 4.958, 23.451], [0.895, 6.68, 17.894], [6.868, 10.207, 21.684], [8.343, 3.207, 23.071], [7.901, 3.773, 18.713], [8.973, 7.584, 17.76], [3.888, 3.37, 15.4], [1.618, 3.204, 21.685], [4.385, 8.456, 23.448], [6.865, 3.208, 21.688], [9.59, 3.216, 21.483], [4.386, 1.457, 23.448], [0.244, 1.472, 19.846], [5.753, 4.958, 21.978], [4.343, 10.209, 21.491], [5.934, 4.283, 19.573], [4.923, 4.058, 12.822], [1.618, 6.704, 21.687], [1.943, 1.452, 23.498], [9.638, 1.459, 23.437], [5.317, 7.013, 13.292], [0.504, 4.954, 21.97], [0.14, 8.572, 19.747], [7.197, 8.458, 23.499], [1.942, 4.952, 23.5], [8.174, 5.759, 19.274], [8.764, 9.143, 14.273], [5.363, 1.358, 19.858], [1.216, 8.69, 17.758], [0.507, 8.453, 21.968], [4.339, 6.709, 21.493], [9.75, 3.675, 18.081], [10.11, 10.132, 17.644], [0.917, 4.255, 14.453], [0.575, 2.386, 14.711], [1.448, 2.684, 16.837], [5.808, 3.99, 15.875], [0.508, 1.453, 21.967], [7.198, 1.456, 23.498], [9.194, 2.069, 15.295], [7.622, 9.728, 18.757], [9.343, 0.034, 19.427], [6.581, 0.792, 18.196], [1.943, 8.455, 23.499], [0.502, 4.93, 19.93], [6.867, 6.707, 21.689], [1.62, 10.204, 21.682], [4.287, 3.239, 19.32], [4.672, 2.298, 17.499], [2.103, 6.493, 14.433], [9.636, 4.959, 23.444], [0.961, 3.182, 18.954], [9.638, 8.456, 23.439], [8.344, 6.705, 23.072], [4.338, 3.212, 21.493], [9.59, 6.708, 21.483], [7.196, 4.957, 23.501], [3.088, 3.203, 23.077], [8.344, 10.205, 23.069], [5.755, 1.456, 21.977], [9.594, 10.208, 21.483], [3.09, 10.203, 23.074], [2.937, 8.788, 19.009], [4.05, 2.423, 13.53], [7.267, 7.587, 16.039], [10.016, 6.602, 19.32], [3.09, 6.703, 23.077], [5.756, 8.457, 21.976], [3.63, 0.075, 19.528], [7.508, 0.251, 16.251], [4.721, 5.823, 16.035], [8.888, 9.042, 16.236], [7.083, 5.008, 17.178], [8.04, 1.719, 19.295], [0.408, 8.69, 15.814], [6.447, 2.358, 14.74], [0.977, 5.78, 13.109], [2.995, 1.727, 16.574], [2.75, 7.776, 16.691], [5.7, 7.076, 15.076], [7.274, 6.724, 17.806], [9.707, 5.592, 12.613], [6.072, 5.395, 12.792], [6.708, 5.222, 14.499], [2.578, 0.06, 17.123], [2.324, 5.334, 16.386], [2.77, 4.27, 18.592], [4.973, 10.034, 18.117], [2.476, 1.361, 14.734], [2.339, 8.693, 14.504], [4.769, 8.602, 15.612], [5.6, 7.368, 18.26], [7.2, 2.594, 17.046], [2.705, 1.782, 19.391], [4.329, 8.4, 17.473]]}, "notes_on_the_results": {"known_limit": "Where our DFT code holds a lanthanide's 4f shell in the core, it uses pslibrary's PAW files with an added f projector. That projector was set by agreement with VASP, so a repeat in VASP isn't wholly independent. "}, "run_times": ["melt and quench of 2 cells with the learned potential PET-MAD, 64 runs (167 atoms): 2,218 to 6,392 s each on 4 vCPUs (AMD EPYC, Intel Xeon).", "r²SCAN relaxation in our DFT code, 128 runs (167 atoms): 130 to 1,013 s each on 16 vCPUs (AMD EPYC, Intel Xeon).", "HSE06 single point in our DFT code, 4 runs (167 atoms): 500 to 757 s each on 16 vCPUs (AMD EPYC)."]}